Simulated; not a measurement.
{"formula": "Ba2MgGa4Ge3", "space_group": "P-4m2", "property": "relaxed structure and formation energy", "method": {"name": "r²SCAN", "program": "dft", "known_error": "On alloys and other crystals with few anions or none in our tests, it missed measured formation enthalpies by 0.05 eV per atom and volumes by 1.5% on average. Its competing phases and elements may have used any of our builds. Put on one zero, their energies agreed within 0.13 meV per atom in nine of ten, but about one magnetic run in fifty ended in another state."}, "notes": ["A learned potential took the relaxation's first steps, and DFT finished it. No distortion of lower symmetry was looked for, except any that an order of spins or orbitals brings, so the crystal may be unstable against one.", "The hull is built from a list of measured and predicted phases of these elements, in the same method. Most of those were relaxed by a learned potential and then loosely by DFT, which in a few left the potential's cell as it was.", "The states at the Fermi level are averaged over about 0.1 eV.", "A label such as Ga1 counts that element's sites, in the structure's order.", "The formation energy is relative to bcc Ba, hcp Mg, α-Ga and diamond Ge.", "Our list of phases has no other structure of this formula, so none was compared."], "values": {"formation_energy_eV_per_atom": -0.39, "energy_above_hull_meV_per_atom": 122, "cohesive_energy_eV_per_atom": 3.27, "band_gap_eV": 0.0, "states_at_fermi_level_per_eV_per_atom": 0.35, "unenhanced_sommerfeld_coefficient_mJ_per_K2_per_mol_of_atoms": 0.83, "density_g_per_cm3": 5.62, "volume_Å3_per_atom": 23.5, "magnetic_order": "none", "dimensions_of_bonding": 3, "is_polar": false, "nearest_neighbours_Å": {"Ga–Ge": 2.6, "Mg–Ga": 2.75, "Ba–Ga": 3.5}, "neighbours": {"Ba": "8 Ga (4 at 3.50 and 4 at 3.58 Å), 2 Mg at 3.57 Å and 7 Ge (2 at 3.57, 4 at 3.60 and 1 at 3.82 Å)", "Mg": "4 Ga at 2.75 Å, 4 Ge at 3.35 Å and 4 Ba at 3.57 Å", "Ga1 and Ga2": "4 Ge at 2.68 Å, 4 Ga at 3.35 Å and 4 Ba at 3.50 Å", "Ga3": "3 Ge (1 at 2.60 and 2 at 2.75 Å), 2 Mg at 2.75 Å and 4 Ba at 3.58 Å", "Ge1": "4 Ga at 2.75 Å, 4 Mg at 3.35 Å and 4 Ba at 3.57 Å [distorted cuboctahedron]", "Ge2": "5 Ga (1 at 2.60 and 4 at 2.68 Å) and 5 Ba (4 at 3.60 and 1 at 3.82 Å)"}, "lowest_mixture_of_other_formulas": [{"formula": "BaGa2Ge2", "space_group": "Pnma", "share_of_atoms": 0.5, "formation_energy_eV_per_atom": -0.49, "structure_is_by_analogy": true}, {"formula": "BaGa4", "space_group": "I4/mmm", "share_of_atoms": 0.25, "formation_energy_eV_per_atom": -0.509, "structure_is_from": "the Materials Project"}, {"formula": "BaMg2Ge2", "space_group": "I4/mmm", "share_of_atoms": 0.25, "formation_energy_eV_per_atom": -0.556, "structure_is_from": "the Materials Project"}], "energy_above_that_mixture_meV_per_atom": 122}, "structure": {"cell": {"a": 4.733, "c": 10.492}, "sites": [["Ba", "2g", 0, 0.5, 0.2548], ["Mg", "1a", 0, 0, 0], ["Ga", "1c", 0.5, 0.5, 0.5], ["Ga", "1d", 0, 0, 0.5], ["Ga", "2g", 0, 0.5, 0.8672], ["Ge", "1b", 0.5, 0.5, 0], ["Ge", "2g", 0, 0.5, 0.6189]], "relaxed_in": "r²SCAN", "before_relaxation": {"source": "a calculated one from the Alexandria database", "space_group": "P-4m2", "cell": {"a": 4.586, "c": 11.63}, "sites": [["Ba", "2g", 0, 0.5, 0.2576], ["Mg", "1a", 0, 0, 0], ["Ga", "1c", 0.5, 0.5, 0.5], ["Ga", "1d", 0, 0, 0.5], ["Ga", "2g", 0, 0.5, 0.8646], ["Ge", "1b", 0.5, 0.5, 0], ["Ge", "2g", 0, 0.5, 0.6237]]}}, "notes_on_the_results": {"notes": ["No moments survive from a start with parallel spins."]}, "run_times": {"relaxation_and_ground_state": ["The learned potential PET-MAD, first guess at the structure, which DFT may not use (10 atoms): 14 s on 4 vCPUs (AMD EPYC).", "r²SCAN single point, 4 runs (10 atoms): from 8 s (128 k-points, light settings) to 36 s (384 k-points) on 4 vCPUs, summing to 93 s.", "r²SCAN relaxation (10 atoms, 192 k-points, 6 steps): 10 s on 16 vCPUs (AMD EPYC).", "r²SCAN single point with band energies (10 atoms, 196 k-points, bands at 121 k-points): 13 s on 16 vCPUs (AMD EPYC).", "Together these used 13 vCPU-minutes."]}}